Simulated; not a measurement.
{"formula": "TiCo6Si6", "space_group": "P6/mmm", "property": "relaxed structure and formation energy", "method": {"name": "r²SCAN", "program": "dft", "known_error": "On alloys and other crystals with few anions or none in our tests, it missed measured formation enthalpies by 0.05 eV per atom and volumes by 1.5% on average. Its competing phases and elements may have used any of our builds. Put on one zero, their energies agreed within 0.13 meV per atom in nine of ten, but about one magnetic run in fifty ended in another state."}, "notes": ["A learned potential took the relaxation's first steps, and DFT finished it. No distortion of lower symmetry was looked for, except any that an order of spins or orbitals brings, so the crystal may be unstable against one.", "The hull is built from a list of measured and predicted phases of these elements, in the same method. Most of those were relaxed by a learned potential and then loosely by DFT, which in a few left the potential's cell as it was.", "In our tests the cohesive energies of 22 transition metals missed by 0.4 eV per atom on average, and a compound carries its elements' errors in proportion.", "The states at the Fermi level are averaged over about 0.1 eV.", "A label such as Si1 counts that element's sites, in the structure's order.", "The formation energy is relative to ω-Ti (lower in r²SCAN than its usual form), ferromagnetic fcc Co (lower in r²SCAN than its usual form) and diamond Si.", "Our list of phases has no other structure of this formula, so none was compared.", "r²SCAN puts the magnetic metals Cr, Fe and Co too low in energy beside many of their compounds, so one that has been made can seem unstable, most of all where that element is among its competing phases. In our tests, the formation energies of CoSb, Co₂P, Zr₂Co, HfCo₂, FeGe, FeSi and Cr₃Si lay about 0.1 to 0.2 eV per atom above measured ones, but those of Pt's alloys with Cr or Fe (CrPt₃, FePt, FePt₃ and Fe₃Pt) lay about as far below.", "r²SCAN can give a metal moments that are too large, or that the real one lacks, and can choose the wrong order."], "caution": "Some of these results are doubtful; see the notes after them.", "structure": {"cell": {"a": 4.814, "c": 7.41}, "sites": [["Ti", "1a", 0, 0, 0], ["Co", "6i", 0.5, 0, 0.2491], ["Si", "2c", "1/3", "2/3", 0], ["Si", "2d", "1/3", "2/3", 0.5], ["Si", "2e", 0, 0, 0.3395]], "relaxed_in": "r²SCAN", "before_relaxation": {"source": "a guess, made by putting other elements into a known structure and scaling its cell", "space_group": "P6/mmm", "cell": {"a": 4.84, "c": 7.47}, "sites": [["Ti", "1a", 0, 0, 0], ["Co", "6i", 0.5, 0, 0.2487], ["Si", "2c", "1/3", "2/3", 0], ["Si", "2d", "1/3", "2/3", 0.5], ["Si", "2e", 0, 0, 0.3337]]}}, "values": {"formation_energy_eV_per_atom": -0.442, "energy_above_hull_meV_per_atom": 102, "cohesive_energy_eV_per_atom": 5.14, "band_gap_eV": 0.0, "states_at_fermi_level_per_eV_per_atom": 0.31, "unenhanced_sommerfeld_coefficient_mJ_per_K2_per_mol_of_atoms": 0.74, "density_g_per_cm3": 6.36, "volume_Å3_per_atom": 11.44, "magnetic_order": "ferromagnetic", "kind_of_order_is_decided_in_this_method": false, "net_moment_μB_per_formula_unit": 0.91, "dimensions_of_bonding": 3, "is_polar": false, "nearest_neighbours_Å": {"Co–Si": 2.31, "Si–Si": 2.38, "Ti–Si": 2.52}, "neighbours": {"Ti": "8 Si (2 at 2.52 and 6 at 2.78 Å) and 12 Co at 3.03 Å", "Co": "6 Si (2 at 2.31, 2 at 2.32 and 2 at 2.50 Å), 4 Co at 2.41 Å and 2 Ti at 3.03 Å [distorted icosahedron]", "Si1": "6 Co at 2.31 Å, 3 Ti at 2.78 Å and 3 Si at 2.78 Å", "Si2": "6 Co at 2.32 Å and 3 Si at 2.78 Å", "Si3": "1 Si at 2.38 Å, 6 Co at 2.50 Å and 1 Ti at 2.52 Å"}, "lowest_mixture_of_other_formulas": [{"formula": "CoSi", "space_group": "P2_13", "share_of_atoms": 0.769, "formation_energy_eV_per_atom": -0.479, "structure_is_from": "the Materials Project"}, {"formula": "TiCoSi", "space_group": "Pnma", "share_of_atoms": 0.231, "formation_energy_eV_per_atom": -0.762, "structure_is_from": "the Materials Project"}], "energy_above_that_mixture_meV_per_atom": 102}, "notes_on_the_results": {"notes": ["The magnetic order is undecided, since the lowest states are too close to rank with confidence."]}, "run_times": {"relaxation_and_ground_state": ["The learned potential PET-OMat, first guess at the structure, which DFT may not use (13 atoms): 8 s on 4 vCPUs (AMD EPYC).", "r²SCAN single point, 5 runs (13 atoms): from 8 s (320 k-points, light settings) to 18 s (8×8×8 k-mesh, spin-polarised, light settings) on 4 vCPUs (AMD EPYC), summing to 64 s.", "r²SCAN single point, 8 runs (spin-polarised): from 11 s (26 atoms, 192 k-points, light settings) to 2.9 min (52 atoms, 288 k-points) on 16 vCPUs (AMD EPYC), summing to 5.0 min.", "r²SCAN relaxation (13 atoms, 320 k-points, spin-polarised, 5 steps): 13 s on 16 vCPUs (AMD EPYC).", "r²SCAN single point with band energies (13 atoms, 1,152 k-points, bands at 138 k-points, spin-polarised): 20 s on 16 vCPUs (AMD EPYC).", "Together these used 94 vCPU-minutes."]}}